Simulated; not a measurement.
{"formula": "C13H14N4O5", "space_group": "P-1", "property": "Bader charges", "method": {"name": "r²SCAN+rVV10, with Bader's analysis of the density", "program": "our DFT code", "known_error": "In our tests on over 100 crystals, our DFT code's and VASP's mean charges of an element differed by 0.01 e in the median, and by about 0.3 e at most, in perchlorates, where our DFT code's match a calculation with all the electrons."}, "notes": ["Sites are numbered by element in the order of the structure's list, and are given only where an element's atoms differ by 0.05 e or more.", "A Bader charge is not an oxidation state: in a salt it's usually smaller, and in an alloy it also counts how the atoms share the space.", "Our own script averages the atoms' charges, and gives any maximum of the density on a bond between two like atoms of a non-metal or metalloid to those atoms.", "The remaining notes are on the crystal's structure and ground state.", "In a crystal of molecules, the gap in r²SCAN+rVV10 was typically 35 to 45% narrower than by G₀W₀ in our tests."], "structure": {"cell": {"a": 7.538, "b": 8.137, "c": 10.721, "alpha": 96.91, "beta": 91.55, "gamma": 102.66}, "sites": [["C", "2i", 0.0092, 0.3362, 0.2855], ["C", "2i", 0.0636, 0.9234, 0.8451], ["C", "2i", 0.0791, 0.588, 0.7962], ["C", "2i", 0.1555, 0.8578, 0.9313], ["C", "2i", 0.1615, 0.6832, 0.9111], ["C", "2i", 0.2269, 0.8971, 0.4466], ["C", "2i", 0.2612, 0.4378, 0.97], ["C", "2i", 0.2697, 0.7319, 0.4395], ["C", "2i", 0.2897, 0.0058, 0.5642], ["C", "2i", 0.3416, 0.7184, 0.1069], ["C", "2i", 0.3634, 0.6811, 0.5324], ["C", "2i", 0.3875, 0.9548, 0.6578], ["C", "2i", 0.4257, 0.7953, 0.6425], ["H", "2i", 0.0551, 0.0551, 0.8544], ["H", "2i", 0.0718, 0.4009, 0.375], ["H", "2i", 0.0843, 0.1131, 0.3224], ["H", "2i", 0.0898, 0.4582, 0.7691], ["H", "2i", 0.1292, 0.3537, 0.9403], ["H", "2i", 0.2242, 0.9412, 0.0126], ["H", "2i", 0.2238, 0.6481, 0.3531], ["H", "2i", 0.2552, 0.7902, 0.1599], ["H", "2i", 0.3122, 0.3987, 0.055], ["H", "2i", 0.3532, 0.425, 0.8944], ["H", "2i", 0.3882, 0.6372, 0.1678], ["H", "2i", 0.3888, 0.5545, 0.5237], ["H", "2i", 0.4343, 0.0406, 0.7428], ["H", "2i", 0.4597, 0.8084, 0.0785], ["O", "2i", 0.1404, 0.9338, 0.3563], ["O", "2i", 0.2013, 0.239, 0.503], ["O", "2i", 0.2723, 0.2416, 0.7001], ["O", "2i", 0.4232, 0.154, 0.1624], ["O", "2i", 0.4375, 0.3966, 0.2766], ["N", "2i", 0.0196, 0.1729, 0.2599], ["N", "2i", 0.2421, 0.6125, 0.997], ["N", "2i", 0.252, 0.1713, 0.5904], ["N", "2i", 0.4723, 0.2539, 0.2602]], "relaxed_in": "r²SCAN+rVV10", "starting_structure": "a measured one from the Crystallography Open Database"}, "values": {"mean_charges_e": {"C": 0.28, "H": 0.12, "O": -0.67, "N": -0.52}, "charges_of_unlike_sites_e": {"C1": 0.49, "C2": 0.49, "C3": 0.0, "C4": 0.0, "C5": 0.54, "C6": 0.96, "C7": 0.32, "C8": -0.04, "C9": 0.27, "C10": 0.31, "C11": -0.01, "C12": 0.03, "C13": 0.31, "H1": 0.12, "H2": 0.13, "H3": 0.57, "H4": 0.12, "H5": 0.03, "H6": 0.11, "H7": 0.06, "H8": 0.07, "H9": 0.08, "H10": 0.07, "H11": 0.07, "H12": 0.12, "H13": 0.14, "H14": 0.04, "O1": -1.23, "O2": -0.53, "O3": -0.52, "O4": -0.54, "O5": -0.52, "N1": -1.39, "N2": -1.28, "N3": 0.31, "N4": 0.28}, "mean_basin_volumes_Å3": {"C": 9.3, "H": 5.5, "O": 16.1, "N": 9.4}}, "ground_state": {"method": "r²SCAN+rVV10", "program": "our DFT code", "energy_above_hull_meV_per_atom": 383, "magnetic_order": "none"}, "run_times": {"this_property": ["Our DFT code, r²SCAN+rVV10 single point with Bader charges (72 atoms, 64 k-points): 54 s on 16 vCPUs (Intel Xeon)."]}}